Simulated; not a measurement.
{"defect": "Mg in place of Ga", "passivant": "H", "place": "0.9 Å into the GaN from interface 1, the Ga face, (0001), of GaN under Si₃N₄", "stack": "Si₃N₄ on the polar faces of GaN", "series": ["H beside Mg on the Ga site of GaN in a stack of Si₃N₄ on the polar faces of GaN, by its depth at interface 1, the Ga face, (0001), of GaN under Si₃N₄"], "model": "The clean cell has 292 atoms and is 11.5 × 11.5 Å in the plane. It repeats 12 Å of GaN and 11 Å of amorphous Si₃N₄, with no vacuum. In the plane the GaN has r²SCAN's lattice constant (a = 3.184 Å). The film is one small network of about 3.0 g/cm³, which stands in for the glass. 10% of its atoms are H, which its band edges and permittivity leave out. Interface 1 has 13 Ga–N bonds to the film. Interface 2 has seven N–Si bonds to the film, with three threefold N atoms left unbonded to it. Both faces' bonding was chosen by counting electrons, to fill every bond and to offset the crystal's polarisation. In r²SCAN the highest filled level, which lies mostly on N in the film, is 0.4 eV over the channel's valence edge. The cell has one twofold N atom, five fourfold N atoms and one fivefold Si atom. The cell is one of 48 networks that were annealed by switching bonds under a model of springs, with 21 H atoms on chosen sorts of site. The learned potential PET-MAD relaxed the lowest, and r²SCAN chose among eight for a low energy, a clean gap, a small field in the channel and a usual density. The cell was aged until 47 anneals and pushes with PET-MAD proposed nothing that r²SCAN put 0.01 eV lower. r²SCAN then relaxed its atoms and its period. A real interface has many local structures, and this is only one.", "method": "Plane-wave PAW DFT in our DFT code, with waves that fade out about a cutoff of 510 eV and end at 561, the one k-point (¼, ¼, ¼) and 0.01 eV of Gaussian smearing. The meta-GGA r²SCAN and the screened hybrid HSE06 each relaxed all the atoms, at a fixed lattice. The learned potential PET-MAD, which knows no charge, relaxed 54 starts of the bare defect and 80 with the passivant, and proposed their forms. Rough neutral single points, and then the relaxed states' orbitals, suggested which charges could be stable with the Fermi level between about 0.0 and 4.8 eV on HSE06's scale below. No charge past ±4 was tried, nor past ±2 in a cell that differs from the clean one only by an O atom or an added H. r²SCAN relaxed the likeliest forms, and any that were built by rule, with the charge +1, 0 or −1 when bare and +2, +1 or 0 with the passivant. In each charge that the bare defect or the passivated one held, it also relaxed any new form among the lowest two that another learned potential found from those forms and 32 or more distortions. For the bare and the passivated defect that search had two rounds, whose starts and forms are counted together, repeats included. The second had more and other distortions, and handed up to twice as many forms to r²SCAN. HSE06 relaxed the lowest of them, and further starts. Each charge's lowest state was then solved again with a free spin and a search for lower electronic states. A charge counts only if it stays at the defect, and its periodic images are removed by this study's own solution of Komsa and Pasquarello's model for layered dielectrics. The single points are only of the charges that HSE06 holds. So small a cell can't show a shallow level. A layer's band edges are calculated apart, in the same functional on a k-mesh, and lined up by the potential at its inner atoms. They are the bulk material's, and lack a thin layer's confinement, though a monolayer's are those of the lone sheet. A crystal's have r²SCAN's shift from spin–orbit coupling, which nothing else has, and a glass's lie in the tails of its bands. No energy has vibrations or temperature.", "known_errors": "Against 10 measured activation energies of H₂'s reaction with dangling bonds and of the H's loss, with zero-point terms, HSE06 was 0.35 eV off on average (16% of their size). That missed our marks, but beat predicting no change between like cases. The others' mean misses were: HISS 0.36 eV (17%), r²SCAN 0.39 eV (18%). At the Si and Ge of a channel, its barriers counted from H₂ in the gas were on average 0.33 eV too low (21%), and its energies to free an H atom 0.48 eV too high (18%). Some of the measured barriers count from H₂ dissolved in the oxide, which could move that first error by 0.1 eV (6%) either way. Those are all in Si, SiGe, SiC or SiO₂, and no other material's, passivant's or step's energy was checked. r²SCAN's anharmonic X–H stretches were on average 2.6% from 12 measured ones, some of them on free surfaces. That failed our check, as it did no better between like cases than predicting no change. Against 10 measured levels of dangling bonds at Si and SiC under SiO₂, HSE06 was 0.58 eV off on average (28% of the gap). That failed our check, as it did no better between like cases than predicting no change. On Si its +1/0 levels were on average 0.31 eV too low (28%), and its 0/−1 levels 0.13 eV too high (12%). On SiC those of a C adatom over a second-layer C, which may not be the measured centre, were 2.01 eV too high (62%). On the hollow site, which was tried afterwards, its +1/0 level was 0.43 eV too low (13%), and its 0/−1 level 0.92 eV too high (28%). Against 46 measured levels of main-group defects in bulk crystals, placed in the middle of such stacks' channels, HSE06 gave a value for 43, and was 0.13 eV off on average (7% of the gap). That missed our marks, but beat predicting no change between like cases. Against 24 measured levels of transition metals placed likewise, HSE06 was 0.18 eV off on average (13% of the gap). That passed our check. Against 9 measured levels in insulators, which are less surely assigned, HSE06 gave a value for 7, and was 0.54 eV off on average (8% of the insulator's calculated gap), mostly too low. That missed our marks, but beat predicting no change between like cases. Against 36 measured valence offsets at insulators, HSE06 was 0.73 eV off on average (36% of their size), mostly too low. That missed our marks, but beat predicting no change between like cases. HSE06's isotropic hyperfine couplings were a median of 22% from 9 measured ones. That missed our marks, but beat predicting no change between like cases. This stack's HSE06 barrier for holes from amorphous Si₃N₄ into GaN, at its (0001) face, is 0.10 eV (23%) over the median of 4 laboratories' measurements, which span 1.6 eV. This stack's HSE06 barrier for holes from GaN into amorphous Si₃N₄, at its (000-1) face, is 0.51 eV (11% of the latter layer's calculated gap) under the median of 2 laboratories' measurements. At the nitride's K centre (a dangling bond on Si with three N behind it), HSE06 had the neutral's spin on that Si, as measured, at 6 of 6 sites, and the measured negative U at 2 of 6 sites (with no value at 1). The mean of its two levels was 1.22 eV too low (27% of the gap). This is no independent check. A 4×4 k-mesh moved r²SCAN's formation energies of seven defects by up to 0.03 eV (about 1%) in a stack on Si that is 12 Å wide, and a Si vacancy's by 0.18 eV (about 5%) in one of 11 Å. The search for forms had one round unless the method says two, and it can miss a lower one, above all in a glass. After one round, a harder search put some charge over 0.1 eV lower in r²SCAN in 18 of 70 random defects, by 0.55 eV on average (19% of those formation energies) and up to 1.3. After two, a third round did so in 8 of 50 others, by 0.47 eV on average (23% of those formation energies) and up to 1.0. A state with fewer than two unpaired electrons had our DFT code's light search for lower electronic states, and its standard one lowered none of 180 such states. In 139 defects, VASP's r²SCAN levels on the same structures differed by 0.02 eV on average (0.8% of the first layer's HSE06 gap). In 73 cases drawn at random, a wider search from another seed found a passivated form over 0.1 eV lower in r²SCAN for 21, by up to 3.44 eV (74% of its binding energy). In 69 cases, VASP's r²SCAN binding energy on the same structures differed by 0.03 eV on average (0.5%).", "notes": ["The lone interstitial: In HSE06's charge +1 it brings the new bonds N5–Ga50 and N65–H293.", "In HSE06 the valence band of amorphous Si₃N₄ reaches into the gap of GaN, to 0.53 eV, so a level or a Fermi level under that lies in that band.", "With the passivant: Other charges were tried only in r²SCAN, which gave none that HSE06 took up. This cell can't show a shallow level.", "With the passivant: The defect may have further levels in its own layer's wider gap, since a charge whose orbital lies in the bands of GaN can't be kept on it here.", "With the passivant: In charge 0 it lies 0.4 Å into the amorphous Si₃N₄ from interface 1, the Ga face, (0001), of GaN under Si₃N₄."], "conventions": "Edges, levels and orbitals count from each functional's own valence edge of GaN, where that layer comes nearest to the bare defect, though a lone interstitial inside that layer counts from the edge at its own place. A built-in field makes that edge vary with depth, which moves any energy that changes the charge. A binding energy is what it takes to remove the passivant, and a reaction energy is negative where passivation gives energy off. An energy at an edge or at mid-gap has the Fermi level there in GaN, and each defect in its lowest held charge. Atoms keep their numbers in the clean stack, added ones follow those, and z runs across the layers. Each near atom is at its periodic image nearest the defect, so a bond may cross the cell's edge. An IAO charge is an atom's charge in our DFT code's intrinsic atomic orbitals.", "band_edges_eV": {"HSE06": {"GaN": {"valence": 0.0, "conduction": 3.21}, "amorphous Si₃N₄": {"valence": 0.53, "conduction": 4.98}}, "HISS": {"GaN": {"valence": 0.0, "conduction": 4.06}, "amorphous Si₃N₄": {"valence": 0.44, "conduction": 5.71}}, "TASK": {"GaN": {"valence": 0.0, "conduction": 3.11}, "amorphous Si₃N₄": {"valence": 0.61, "conduction": 5.12}}, "r²SCAN": {"GaN": {"valence": 0.0, "conduction": 2.36}, "amorphous Si₃N₄": {"valence": 0.59, "conduction": 4.15}}, "G₀W₀ from HSE06, in the bulk crystal, on HSE06's scale, with no like correction to the defect's levels": {"known_error": "G₀W₀'s edges aren't shown to be better than the hybrids'. It has no vertex terms or vibrations, its gap of Si is 1.41 eV, or 26% over the 1.12 measured at room temperature, and a start from r²SCAN made seven crystals' gaps 6 to 15% narrower.", "GaN": {"valence": -0.8, "conduction": 3.11}}}, "binding_energy_eV": {"against a free H atom": {"with both in charge 0": {"HSE06": 4.71, "HISS": 4.83, "r²SCAN": 4.58}, "at the valence edge": {"HSE06": 4.71, "HISS": 4.83, "r²SCAN": 4.58}, "at mid-gap": {"HSE06": 4.1, "HISS": 4.19, "r²SCAN": 3.96}, "at the conduction edge": {"HSE06": 2.5, "HISS": 2.16, "r²SCAN": 2.78}}, "against interstitial H, as found at one place 4.9 Å into the GaN": {"at the valence edge, where HSE06 gives that the charge +1": {"HSE06": 0.99, "r²SCAN": 1.44}, "at mid-gap, where HSE06 gives that the charge +1": {"HSE06": 1.99, "r²SCAN": 2.0}, "at the conduction edge, where HSE06 gives that the charge +1": {"HSE06": 1.99, "r²SCAN": 2.0}}}, "reaction_energy_at_mid-gap_eV": {"exchanging atoms with H₂ molecules": {"HSE06": -1.84, "HISS": -1.93, "r²SCAN": -1.63}}, "effect on the gap of GaN": {"bare, it has a deep level in the gap; with the passivant, it is neutral across the gap": ["HSE06", "HISS", "r²SCAN"]}, "lowest_held_charges_as_the_Fermi_level_rises_through_that_gap": {"bare": {"HSE06": ["0", "−1"], "HISS": ["0", "−1"], "TASK": ["0", "−1"], "r²SCAN": ["0", "−1"]}, "passivated": {"HSE06": ["0"], "HISS": ["0"], "r²SCAN": ["0"]}}, "charge_transition_levels_eV": {"bare": {"0/−1": {"HSE06": 1.0, "HISS": 1.39, "TASK": 0.44, "r²SCAN": 0.56}}, "passivated": "No deep level was found."}, "agreement_of_the_functionals": {"spread_of_the_binding_energy_at_mid-gap": "0.23 eV, or 6% of HSE06's binding energy", "all_give_the_reaction_with_the_elements_one_sign": true, "all_give_one_effect_on_the_gap": true}, "bare_at_mid-gap_in_HSE06": [{"charge": "−1", "net_spin_moment_mu_B": 0, "atoms": [{"atom": "Mg293", "bonds_angstrom": {"N253": 1.99, "N135": 2.035, "N133": 2.041, "N123": 2.042}, "bond_angles_degrees": [104.7, 106.3, 108.7, 109.7, 113.3, 113.8], "iao_charge": 1.62}], "new_bonds_angstrom": {"N123–Mg293": 2.04, "N133–Mg293": 2.04, "N135–Mg293": 2.03, "N253–Mg293": 1.99}, "largest_move_of_a_host_atom_angstrom": {"within 5 Å": 0.11, "beyond": 0.04}, "included_correction_for_periodic_images_eV": 0.1}], "passivated_in_HSE06": [{"charge": "0", "net_spin_moment_mu_B": 0, "atoms": [{"atom": "Mg293", "bonds_angstrom": {"N123": 2.013, "N133": 2.014, "N135": 2.022, "N253": 2.082}, "bond_angles_degrees": [100.7, 105.2, 108.0, 111.4, 115.0, 115.2], "iao_charge": 1.62}, {"atom": "H294", "bonds_angstrom": {"N253": 1.021}, "iao_charge": 0.3}], "new_bonds_angstrom": {"N123–Mg293": 2.01, "N133–Mg293": 2.01, "N135–Mg293": 2.02, "N253–Mg293": 2.08, "N253–H294": 1.02}, "largest_move_of_a_host_atom_angstrom": {"within 5 Å": 0.1, "beyond": 0.07}, "included_correction_for_periodic_images_eV": -0.01, "near_atoms_angstrom": {"N253": [-0.14, -0.49, 0.86], "Mg293": [-0.06, -0.45, -1.22], "H294": [0.06, 0.45, 1.22], "N135": [0.42, 1.49, -1.53], "Si211": [1.16, -1.56, 1.45], "Si198": [-1.81, -0.94, 1.33], "N133": [-1.9, -0.99, -1.83], "N123": [1.33, -1.78, -1.81], "H156": [-0.85, 2.68, 1.64], "N240": [2.87, 1.46, 1.12], "N262": [-1.7, -0.48, 3.02], "N242": [0.52, 2.28, 2.82], "N275": [0.93, -1.57, 3.18], "Ga120": [0.39, 1.36, -3.54], "Si229": [2.23, 2.25, 2.42], "Si225": [-0.36, -0.77, 4.07], "Ga118": [-1.84, -0.99, -3.72], "Ga108": [1.28, -1.75, -3.7], "N104": [-0.05, -0.43, -4.27]}}], "hydrogen's_vibrations_in_r²SCAN": {"charge": "0", "stretches_with_only_that_bond's_atoms_moving_per_cm": [{"bond": "N253–H294", "length_angstrom": 1.023, "with_H": {"harmonic": 3391, "anharmonic_fundamental": 3231}, "with_D": {"harmonic": 2478, "anharmonic_fundamental": 2392}}], "harmonic_modes_of_its_H_with_all_other_atoms_held_per_cm": [822, 1108, 3286], "their_zero_point_energy_eV": {"H": 0.323, "D": 0.229}}, "higher_forms_with_the_passivant": {"charge 0": {"r²SCAN": [{"eV_higher": 0.29, "net_spin_moment_mu_B": 0, "new_bonds_angstrom": {"N123–Mg293": 2.04, "N133–Mg293": 2.03, "N135–Mg293": 2.03, "N253–Mg293": 2.0, "N276–H294": 1.04}}, {"eV_higher": 0.37, "net_spin_moment_mu_B": 0, "new_bonds_angstrom": {"N123–Mg293": 2.03, "N133–Mg293": 2.04, "N135–Mg293": 2.02, "N243–H294": 1.03, "N253–Mg293": 1.99}}, {"eV_higher": 1.07, "net_spin_moment_mu_B": 0, "new_bonds_angstrom": {"N123–Mg293": 2.03, "N133–Mg293": 2.04, "N135–Mg293": 2.03, "N238–H294": 1.02, "N253–Mg293": 2.0}}, {"eV_higher": 1.27, "net_spin_moment_mu_B": 0, "new_bonds_angstrom": {"N123–Mg293": 2.01, "N133–Mg293": 2.01, "N135–H294": 1.05, "N253–Mg293": 2.03, "Mg293–H294": 1.99}, "broken_bonds_angstrom": {"Ga120–N135": 3.04}}, {"eV_higher": 1.32, "net_spin_moment_mu_B": 0, "new_bonds_angstrom": {"N123–Mg293": 2.03, "N133–Mg293": 2.03, "N135–Mg293": 2.11, "N135–H294": 1.02, "N253–Mg293": 1.99}}, {"eV_higher": 1.71, "net_spin_moment_mu_B": 0, "new_bonds_angstrom": {"N121–H294": 1.02, "N123–Mg293": 2.03, "N133–Mg293": 1.99, "N135–Mg293": 2.08, "N253–Mg293": 2.01}, "broken_bonds_angstrom": {"N121–Ga142": 2.98}}, {"eV_higher": 1.95, "net_spin_moment_mu_B": 0, "new_bonds_angstrom": {"N123–H294": 1.02, "N133–Mg293": 1.97, "N135–Mg293": 2.0, "N253–Mg293": 1.93, "Mg293–H294": 1.85}}, {"eV_higher": 2.22, "net_spin_moment_mu_B": 0, "new_bonds_angstrom": {"N123–Mg293": 2.07, "N126–H294": 1.02, "N133–Mg293": 2.05, "N135–Mg293": 2.03, "Ga141–H294": 1.91, "N253–Mg293": 1.99}, "broken_bonds_angstrom": {"N126–Ga141": 2.74}}]}}, "charges_tried_and_not_held_with_the_passivant": {"r²SCAN": {"+2": "a hole lay in the stack's own filled states, wholly or in part", "+1": "the charge or a change of bonds went elsewhere in the stack"}}, "run_times": ["r²SCAN relaxation in our DFT code, 19 runs (292 to 293 atoms): 60 to 903 s each on 16 vCPUs (AMD EPYC, Intel Xeon).", "search of the defect's forms with the learned potential PET-MAD, 6 runs (292 to 293 atoms): 177 to 725 s each on 16 vCPUs (AMD EPYC, Intel Xeon).", "r²SCAN single point with a search for lower states in our DFT code, 4 runs (292 to 293 atoms): 124 to 408 s each on 16 vCPUs (AMD EPYC, Intel Xeon).", "r²SCAN rough single points on the proposed forms in our DFT code, 17 runs (292 to 293 atoms): 54 to 339 s each on 16 vCPUs (AMD EPYC, AMD EPYC 9755, AMD EPYC 9R45, Intel Xeon, Intel Xeon 6975P-C).", "r²SCAN relaxation in our DFT code, 40 runs (292 to 293 atoms): 11 to 58 s each on one H100.", "relaxations with a learned potential, and not DFT, 12 runs (292 to 293 atoms): 7 to 21 s each on one shared H100.", "r²SCAN single point with a search for lower states in our DFT code, 5 runs (292 to 293 atoms): 13 to 19 s each on one H100.", "HSE06 relaxation in our DFT code (292 atoms): 520 s on 16 vCPUs (AMD EPYC).", "HSE06 single point with a search for lower states in our DFT code (292 atoms): 599 s on 32 vCPUs (AMD EPYC).", "HSE06 relaxation in our DFT code, 7 runs (292 to 293 atoms): 17 to 52 s each on one H100.", "HSE06 single point with a search for lower states in our DFT code, 6 runs (292 to 293 atoms): 39 to 50 s each on one H100.", "HISS single point with a search for lower states in our DFT code, 3 runs (292 to 293 atoms): 56 to 63 s each on one H100.", "HISS single point with a search for lower states in our DFT code (292 atoms): 620 s on 32 vCPUs (AMD EPYC).", "TASK single point with a search for lower states in our DFT code, 2 runs (292 atoms): 13 to 19 s each on one H100.", "TASK single point with a search for lower states in our DFT code (292 atoms): 135 s on 16 vCPUs (AMD EPYC).", "r²SCAN displacements of hydrogen in our DFT code (293 atoms): 772 s on 16 vCPUs (Intel Xeon 6975P-C)."]}